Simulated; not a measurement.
{"formula": "CuGaSeS", "space_group": "I2_12_12_1", "property": "point defect", "of": {"defect": "N on S's site"}, "method": {"name": "DD-RSH-CAM supercell at one k-point, with the atoms held where r²SCAN left them after a search in PBEsol, and corrected for its size", "program": "VASP 6.6.1, with our DFT code for the band gap and the permittivities, and pydefect 0.10.1 for the correction", "known_error": "Four deep acceptors' levels were 0.4 to 1.2 eV deeper than measured."}, "notes": ["Charges from +1 to −1 were calculated, in a supercell of 48 atoms whose images lie 10.2 Å apart. There, at one mean-value k-point, away from Γ, VASP relaxed ten defect structures with PBEsol, and then, with r²SCAN, the best at each charge that the defect held. A relaxation stops, often at its first step in the second functional, once it is predicted to gain under 4 meV more in the first or 8 meV in the second, and that gain is counted. One that runs out of steps may have up to 50 meV left. The size correction (after Kumagai and Oba) uses a static permittivity of 10.4 to 11.2 by axis.", "Only the nearest neighbours are listed, so longer bonds may be left out.", "The remaining notes are on the crystal's structure and ground state.", "r²SCAN puts Cu's and Ag's filled d levels too high, so such a compound's gap is typically 0.6 to 1.1 eV too narrow, and can close."], "caution": "Some of these results are doubtful; see the notes after them.", "structure": {"cell": {"a": 5.437, "b": 5.477, "c": 10.821}, "sites": [["Cu", "4c", 0, 0.25, 0.1101], ["Ga", "4c", 0, 0.25, 0.6216], ["Se", "4a", 0.7593, 0, 0.25], ["S", "4b", 0.25, 0.9949, 0]], "relaxed_in": "r²SCAN", "starting_structure": "a calculated one from the Materials Project"}, "values": {"host_band_gap_eV": 2.3, "stable_charges": [0, -1], "transition_levels": [{"charges": "0/-1", "above_valence_band_eV": 1.08, "below_conduction_band_eV": 1.22}]}, "ground_state": {"method": "r²SCAN", "program": "our DFT code", "energy_above_hull_meV_per_atom": 8, "magnetic_order": "none"}, "notes_on_the_results": {"notes": ["VASP then ran DD-RSH-CAM on two of the defect's structures and on the perfect cell, with the atoms held. Those are the states that were stable in r²SCAN or might become so, and the hybrid hasn't tested any other charge. The valence-band top is the perfect cell's highest level, moved by r²SCAN's step from its k-point to the true top, and the gap of 2.3 eV is DD-RSH-CAM's by our DFT code. DD-RSH-CAM's share of exact exchange falls from 100% at short range to 12% at long range, which is the inverse of the crystal's electronic permittivity, and is half way between at 0.4 Å. In our tests DD-RSH-CAM gives Cu₂O its measured gap, but makes those of CuCl, CuBr and CuI 0.5 to 0.8 eV too wide.", "As the Fermi level rises through the gap, the defect's charge goes from 0 to −1. (0/−1) lies 1.08 eV above the valence-band top and 1.22 eV below the conduction-band bottom. No positive state was found to be stable in the gap.", "Counting from the valence-band top, the study from r²SCAN's energies, in HSE06's gap of 1.7 eV, has (0/−1) at 0.16 eV. That puts (0/−1) 1.58 eV below HSE06's conduction-band bottom.", "At a charge of −1, it has 2 Ga at 1.91 Å and 2 Cu at 1.98 Å, where S had 2 Cu at 2.28 Å and 2 Ga at 2.32 Å. At a charge of 0, with one unpaired electron and 83% of the atoms' spin on one Cu, it has 2 Ga at 1.92 Å and 2 Cu at 1.97 Å, where S had 2 Cu at 2.28 Å and 2 Ga at 2.32 Å.", "At a charge of 0, DD-RSH-CAM leaves a force of 1.1 eV/Å, net of any in the perfect cell, on an atom, so that state might gain up to some tenths of an eV by relaxing."]}, "run_times": {"this_property": ["Our DFT code, r²SCAN DFPT permittivity and Born charges with their ground state (8 atoms, 128 k-points, 10×10×10 k-mesh for the density and further k-points of its own for the field's response): 82 s on 16 vCPUs (AMD EPYC).", "Our DFT code, RPA@r²SCAN dielectric matrix at one q-point with its ground state (8 atoms, 4 k-points, 672 empty bands, 150 eV screening cutoff): 14 s on 16 vCPUs (AMD EPYC).", "Our DFT code, DD-RSH-CAM single point (8 atoms, 5×5×5 k-mesh): 95 s on 16 vCPUs (AMD EPYC).", "Our DFT code, DD-RSH-CAM's screened stand-in single point with band energies (8 atoms, 5×5×5 k-mesh, bands at 1 k-point): 87 s on 16 vCPUs (AMD EPYC).", "Our DFT code, r²SCAN single point (8 atoms, 72 k-points): 7 s on 4 vCPUs (Intel Xeon 6975P-C).", "Our DFT code, HSE06 single point with band energies (8 atoms, 5×5×5 k-mesh, bands at 1 k-point): 80 s on 16 vCPUs (AMD EPYC).", "Our DFT code, r²SCAN single point with band energies (8 atoms, 128 k-points, bands at 4 k-points): 19 s on 4 vCPUs (AMD EPYC).", "Our DFT code, r²SCAN DFPT Γ-point phonons, permittivity and Born charges with their ground state (8 atoms, 128 k-points, 10×10×10 k-mesh for the density and further k-points of its own for the field's response): 81 s on 16 vCPUs (AMD EPYC).", "pydefect, finite-size charge corrections, 10 runs: 2 to 3 s each on 4 vCPUs, summing to 22 s.", "Its runs, timed or not, include those on the perfect crystal, and the semilocal search for the defect's structures."]}}